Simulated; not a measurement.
{"material": "Ru₂Si on c-BN(110)", "family": "contacts to nitride semiconductors", "design": {"semiconductor": "c-BN", "face": "(110)", "contact": "Ru2Si"}, "name": "Ru₂Si on c-BN(110)", "semiconductor": "c-BN", "semiconductor_face": "(110)", "contact": "Ru2Si", "contact_structure": "Co₂Si type", "contact_space_group": "Pnma", "spin": "none, so any magnetic order is left out", "terminating_element": null, "segregated_element": null, "method": "Periodic cells of alternating semiconductor and contact, each with two interfaces and its own orientation of the contact, which takes the strain. The learned potential PET-MAD chose each cell's endings and arrangement. Our DFT code then relaxed all but the semiconductor's middle in r²SCAN (PAW, 480 eV). A barrier joins r²SCAN's Fermi level to the bulk's HSE06 band edges through the electrostatic potential in that middle, with spin–orbit coupling in the valence edge. It and the interface energy are means of the cell's two interfaces. The interface energy is against the bulk semiconductor and the strained contact, whose strain energy is the learned potential's, at the chemical potentials given, which are in the middle of any range that is left free, and against the pure element for any added atoms. That with no reservoir has each cell at the potentials that favour it least, of those that the two crystals allow. A relaxation has settled once its forces are under 0.12 eV/Å and the next step promises under 0.03 eV, or once they are under 0.35 eV/Å and two steps have gained under 0.03 eV.", "check_against_measurements": {"summary": "This method failed its comparison with measurements on such contacts. Against published electron barriers of 13 contacts on GaN and AlN, it was 1.16 eV off (root mean square), though studies of n-type and p-type layers differ by more than that among themselves. Within one study, the difference between two contacts was 1.00 eV off, which is worse than the 0.42 eV of predicting none. AlGaN₂, BN, most compounds and interface energies are unchecked. That comparison came before the search was made to favour stoichiometric faces, and a rerun of most of its cases was still worse than predicting none. The calculated gaps of GaN and AlN are 3.15 and 5.61 eV, against a measured 3.43 (Liu et al., MRS Proceedings) and 6.02 (Physical Review B 82, 075208, 2010). So these values are this method's, and aren't known to be a real contact's.", "properties": {}}, "notes": ["every interface is clean and at 0 K; the search lets the outer 3 to 4 Å of each crystal mix, which for a reactive metal can take up most or all of the contact, as that may be only 11 Å thick", "the search is short and can miss the lowest arrangement, and the barriers have no image lowering or band bending", "the k-mesh is shifted to leave out the zone's centre, so states at a band's very edge aren't sampled; a negative barrier means that the Fermi level lies in the band, and its size is rough", "VASP supplied the band edges' small steps from the k-mesh to the true extrema, and the spin–orbit shift", "in choosing the cells, any more or less N than a stoichiometric face has was priced at whichever end of the semiconductor's range of chemical potentials favours it least"], "electron_barrier_eV": 3.05, "hole_barrier_eV": 2.73, "hse06_band_gap_eV": 5.78, "interface_energy_J_per_m2": 3.83, "interface_energy_with_no_reservoir_J_per_m2": 3.96, "values_are": "means over the cells", "cells_without_a_result": 0, "barrier_standard_error_eV": 0.19, "barrier_standard_error_is": "from the 0.27 eV by which such a contact's cells usually scatter", "chemical_potentials_against_the_elements_eV": {"B": -1.32, "N": -1.32, "Ru": -0.3, "Si": -0.6}, "cells": [{"contact_face": "(100)", "contact_strains_percent": [-2.3, -4.3], "area_angstrom2": 55.4, "formula": "B84N84Ru42Si24", "electron_barrier_eV": 2.94, "hole_barrier_eV": 2.85, "interface_energy_J_per_m2": 3.62, "rough_electron_barriers_at_the_semiconductors_upper_and_lower_faces_from_the_field_in_its_middle_eV": [3.09, 2.78], "k_mesh": [4, 4, 1], "largest_force_eV_per_angstrom": 0.163, "relaxation_settled": true, "thickest_mixed_layer_angstrom": 0.0, "contact_atoms": 66, "contact_atoms_over_3.6_angstrom_from_the_semiconductors": 46, "structure_from_the_learned_potential": {"lattice_angstrom": [[0.0, 7.227, 0.0], [-7.665, 0.0, 0.0], [0.14, -2.759, 34.045]], "species": ["Si", "Si", "Ru", "Ru", "Ru", "Ru", "Ru", "Ru", "Ru", "Si", "Si", "Ru", "Si", "Si", "Ru", "B", "N", "N", "N", "B", "N", "B", "B", "B", "N", "N", "B", "N", "B", "N", "N", "N", "B", "B", "N", "B", "B", "N", "B", "B", "N", "B", "N", "B", "N", "N", "N", "B", "B", "N", "B", "N", "N", "N", "B", "N", "B", "B", "N", "B", "B", "N", "B", "N", "N", "N", "N", "N", "N", "B", "B", "B", "B", "B", "B", "N", "N", "N", "N", "N", "N", "B", "B", "B", "B", "B", "B", "N", "N", "N", "N", "N", "N", "B", "B", "B", "B", "B", "B", "N", "N", "N", "N", "N", "N", "B", "B", "B", "B", "B", "B", "N", "N", "N", "N", "N", "N", "B", "B", "B", "B", "B", "B", "N", "N", "N", "N", "N", "N", "B", "B", "B", "B", "B", "B", "B", "N", "N", "B", "N", "B", "N", "B", "N", "B", "N", "B", "N", "N", "B", "N", "B", "N", "B", "B", "B", "N", "N", "B", "B", "N", "B", "B", "B", "N", "N", "N", "N", "B", "B", "N", "N", "B", "N", "N", "B", "B", "B", "B", "N", "B", "N", "N", "Si", "Si", "Ru", "Si", "Si", "Ru", "Ru", "Ru", "Ru", "Ru", "Ru", "Ru", "Ru", "Si", "Si", "Si", "Si", "Ru", "Ru", "Ru", "Ru", "Ru", "Ru", "Ru", "Ru", "Si", "Si", "Si", "Si", "Ru", "Ru", "Ru", "Ru", "Ru", "Ru", "Ru", "Ru", "Si", "Si", "Si", "Si", "Ru", "Ru", "Ru", "Ru", "Ru", "Ru", "Ru", "Ru", "Si", "Si"], "cartesian_positions_angstrom": [[-4.578, 2.881, -12.691], [-0.872, 2.817, -12.621], [-0.782, 5.199, -12.288], [-4.624, 5.245, -12.25], [-0.332, 0.566, -11.628], [-5.042, 0.678, -11.541], [-2.758, 3.726, -11.225], [-6.582, 3.314, -11.41], [-2.653, 6.634, -10.858], [-3.413, 1.546, -10.087], [-6.555, 1.415, -9.942], [-6.479, 5.958, -9.964], [-1.057, 5.254, -9.91], [-4.239, 5.341, -9.902], [-1.077, 2.399, -9.812], [-2.527, 0.046, -8.359], [-3.88, 4.423, -8.325], [-3.841, 0.877, -8.33], [-6.423, 4.46, -8.31], [-5.161, -0.011, -8.296], [-1.227, 0.876, -8.286], [-7.615, -0.006, -8.267], [-2.525, 3.609, -8.282], [-0.045, 3.579, -8.242], [-1.286, 4.505, -8.241], [-6.374, 0.912, -8.213], [-5.166, 3.76, -8.042], [-2.56, 6.305, -7.088], [-3.825, 1.783, -7.049], [-5.112, 6.296, -7.024], [-2.554, 2.674, -7.043], [-5.122, 2.692, -7.03], [-3.827, 5.431, -7.014], [-1.269, 1.766, -7.015], [-7.665, 6.294, -7.01], [-1.289, 5.428, -7.004], [-6.403, 5.398, -6.996], [-7.67, 2.685, -6.981], [-6.399, 1.81, -6.982], [-2.566, -0.005, -5.755], [-3.842, 0.896, -5.759], [-2.556, 3.598, -5.744], [-3.833, 4.51, -5.756], [-5.113, 0.0, -5.729], [-1.287, 4.512, -5.738], [-1.284, 0.885, -5.734], [-6.392, 0.894, -5.732], [-7.675, 3.605, -5.718], [-7.668, -0.01, -5.722], [-6.391, 4.502, -5.727], [-5.111, 3.62, -5.702], [-2.559, 6.313, -4.477], [-2.558, 2.704, -4.473], [-5.113, 6.317, -4.473], [-3.828, 1.799, -4.469], [-5.111, 2.699, -4.472], [-3.834, 5.421, -4.462], [-1.286, 1.798, -4.456], [-0.008, 2.699, -4.464], [-1.279, 5.417, -4.458], [-6.394, 1.795, -4.455], [-7.665, 6.312, -4.464], [-6.388, 5.417, -4.454], [-1.278, 4.517, -3.194], [-1.278, 0.903, -3.194], [-6.387, 4.517, -3.194], [-6.387, 0.903, -3.194], [-3.832, 4.517, -3.194], [-3.832, 0.903, -3.194], [0.0, 0.0, -3.194], [0.0, 3.613, -3.194], [-5.11, 0.0, -3.194], [-5.11, 3.613, -3.194], [-2.555, 0.0, -3.194], [-2.555, 3.613, -3.194], [0.0, 6.323, -1.916], [0.0, 2.71, -1.916], [-5.11, 6.323, -1.916], [-5.11, 2.71, -1.916], [-2.555, 6.323, -1.916], [-2.555, 2.71, -1.916], [-6.387, 1.807, -1.916], [-6.387, 5.42, -1.916], [-3.832, 1.807, -1.916], [-3.832, 5.42, -1.916], [-1.278, 1.807, -1.916], [-1.278, 5.42, -1.916], [-6.387, 0.903, -0.639], [-6.387, 4.517, -0.639], [-3.832, 0.903, -0.639], [-3.832, 4.517, -0.639], [-1.278, 0.903, -0.639], [-1.278, 4.517, -0.639], [-5.11, 3.613, -0.639], [-5.11, 7.227, -0.639], [-2.555, 3.613, -0.639], [-2.555, 7.227, -0.639], [0.0, 3.613, -0.639], [0.0, 7.227, -0.639], [-5.11, 2.71, 0.639], [-5.11, 6.323, 0.639], [-2.555, 2.71, 0.639], [-2.555, 6.323, 0.639], [-7.665, 2.71, 0.639], [-7.665, 6.323, 0.639], [-3.832, 5.42, 0.639], [-3.832, 1.807, 0.639], [-1.278, 5.42, 0.639], [-1.278, 1.807, 0.639], [-6.387, 5.42, 0.639], [-6.387, 1.807, 0.639], [-3.832, 4.517, 1.916], [-3.832, 0.903, 1.916], [-1.278, 4.517, 1.916], [-1.278, 0.903, 1.916], [-6.387, 4.517, 1.916], [-6.387, 0.903, 1.916], [-2.555, 0.0, 1.916], [-2.555, 3.613, 1.916], [0.0, 0.0, 1.916], [0.0, 3.613, 1.916], [-5.11, 0.0, 1.916], [-5.11, 3.613, 1.916], [-2.555, 6.323, 3.194], [-2.555, 2.71, 3.194], [0.0, 6.323, 3.194], [0.0, 2.71, 3.194], [-5.11, 6.323, 3.194], [-5.11, 2.71, 3.194], [-1.278, 1.807, 3.194], [-1.278, 5.42, 3.194], [-6.387, 1.807, 3.194], [-6.387, 5.42, 3.194], [-3.832, 1.807, 3.194], [-3.832, 5.42, 3.194], [-5.112, 3.617, 4.461], [-3.829, 4.511, 4.47], [-6.391, 4.514, 4.471], [-7.664, 3.612, 4.464], [-3.834, 0.905, 4.467], [-2.556, 0.002, 4.457], [-1.277, 4.514, 4.468], [-2.55, 3.614, 4.452], [-1.276, 0.906, 4.472], [-5.102, -0.002, 4.466], [-6.381, 0.893, 4.475], [0.002, 0.0, 4.471], [-2.557, 6.332, 5.737], [-5.116, 2.705, 5.745], [-3.828, 5.417, 5.729], [-7.656, 2.698, 5.743], [-1.277, 5.423, 5.728], [-2.554, 2.703, 5.731], [-3.839, 1.798, 5.731], [-6.383, 5.428, 5.737], [-1.267, 1.798, 5.739], [-7.667, 6.32, 5.752], [-5.099, 6.322, 5.75], [-6.384, 1.791, 5.738], [-2.554, 3.617, 6.989], [-6.378, 4.522, 7.005], [-2.549, 0.037, 7.022], [-5.105, 3.648, 7.017], [-7.661, 3.653, 7.013], [-3.826, 4.489, 7.018], [-1.285, 4.495, 7.02], [-1.262, 0.885, 7.044], [-3.843, 0.884, 7.042], [-7.663, -0.016, 7.049], [-5.114, -0.015, 7.052], [-6.391, 0.862, 7.064], [-2.558, 6.308, 8.159], [-3.782, 5.485, 8.188], [0.001, 2.688, 8.19], [-5.109, 2.682, 8.19], [-1.327, 5.496, 8.187], [-1.234, 1.881, 8.2], [-3.868, 1.882, 8.199], [-6.39, 1.903, 8.2], [-2.551, 2.658, 8.203], [-6.39, 5.407, 8.308], [-0.024, 6.295, 8.319], [-5.085, 6.285, 8.317], [-2.548, 3.242, 9.891], [-6.388, 4.201, 9.985], [-2.556, 5.607, 10.078], [-4.661, 6.959, 10.065], [-0.449, 6.954, 10.072], [-0.184, 2.15, 10.197], [-4.919, 2.155, 10.203], [-4.816, 4.935, 11.524], [-0.299, 4.927, 11.527], [-6.386, 0.357, 11.649], [-2.557, 0.808, 11.593], [-2.56, 3.496, 12.149], [-6.388, 2.964, 12.46], [-2.56, 5.806, 12.531], [-6.388, 5.48, 13.176], [-4.374, 1.927, 12.762], [-0.737, 1.925, 12.752], [-4.448, 6.862, 13.462], [-0.667, 6.855, 13.449], [-4.365, 4.192, 14.123], [-0.756, 4.188, 14.124], [-6.392, 1.104, 14.426], [-2.549, 1.499, 14.285], [-6.391, 5.728, 15.53], [-2.555, 6.015, 15.004], [-6.391, 3.338, 15.122], [-2.56, 3.638, 15.622], [-4.514, 7.187, 15.873], [-0.598, 7.2, 15.85], [-4.44, 2.33, 16.157], [-0.68, 2.342, 16.17], [-4.179, 4.995, 16.976], [-0.939, 5.011, 16.983], [-6.397, 0.778, 17.226], [-2.549, 0.52, 17.131], [-6.394, 3.551, 17.551], [-2.555, 3.134, 18.085], [-6.404, 5.778, 18.117], [-2.557, 5.535, 18.712], [-4.566, 2.1, 18.534], [-0.545, 2.1, 18.557], [-4.466, 6.928, 18.958], [-0.657, 6.944, 19.0], [-4.633, 4.314, 19.666], [-0.505, 4.31, 19.688], [-6.372, 1.509, 19.923], [-2.571, 1.234, 20.031], [-6.392, 6.132, 20.523], [-2.571, 5.852, 21.114], [-6.383, 3.623, 21.224], [-2.574, 3.497, 20.7]]}, "structure_relaxed_in_r2scan": {"lattice_angstrom": [[0.0, 7.227, 0.0], [-7.665, 0.0, 0.0], [0.128, -2.774, 34.211]], "species": ["Si", "Si", "Ru", "Ru", "Ru", "Ru", "Ru", "Ru", "Ru", "Si", "Si", "Ru", "Si", "Si", "Ru", "B", "N", "N", "N", "B", "N", "B", "B", "B", "N", "N", "B", "N", "B", "N", "N", "N", "B", "B", "N", "B", "B", "N", "B", "B", "N", "B", "N", "B", "N", "N", "N", "B", "B", "N", "B", "N", "N", "N", "B", "N", "B", "B", "N", "B", "B", "N", "B", "N", "N", "N", "N", "N", "N", "B", "B", "B", "B", "B", "B", "N", "N", "N", "N", "N", "N", "B", "B", "B", "B", "B", "B", "N", "N", "N", "N", "N", "N", "B", "B", "B", "B", "B", "B", "N", "N", "N", "N", "N", "N", "B", "B", "B", "B", "B", "B", "N", "N", "N", "N", "N", "N", "B", "B", "B", "B", "B", "B", "N", "N", "N", "N", "N", "N", "B", "B", "B", "B", "B", "B", "B", "N", "N", "B", "N", "B", "N", "B", "N", "B", "N", "B", "N", "N", "B", "N", "B", "N", "B", "B", "B", "N", "N", "B", "B", "N", "B", "B", "B", "N", "N", "N", "N", "B", "B", "N", "N", "B", "N", "N", "B", "B", "B", "B", "N", "B", "N", "N", "Si", "Si", "Ru", "Si", "Si", "Ru", "Ru", "Ru", "Ru", "Ru", "Ru", "Ru", "Ru", "Si", "Si", "Si", "Si", "Ru", "Ru", "Ru", "Ru", "Ru", "Ru", "Ru", "Ru", "Si", "Si", "Si", "Si", "Ru", "Ru", "Ru", "Ru", "Ru", "Ru", "Ru", "Ru", "Si", "Si", "Si", "Si", "Ru", "Ru", "Ru", "Ru", "Ru", "Ru", "Ru", "Ru", "Si", "Si"], "cartesian_positions_angstrom": [[-4.564, 2.909, -12.733], [-0.852, 2.847, -12.652], [-0.764, 5.195, -12.258], [-4.632, 5.284, -12.256], [-0.323, 0.609, -11.64], [-5.035, 0.721, -11.527], [-2.764, 3.744, -11.279], [-6.526, 3.304, -11.431], [-2.638, 6.636, -10.922], [-3.356, 1.529, -10.09], [-6.568, 1.438, -9.942], [-6.467, 5.968, -9.989], [-1.061, 5.3, -9.893], [-4.213, 5.385, -9.904], [-1.084, 2.467, -9.856], [-2.51, 0.064, -8.376], [-3.878, 4.44, -8.335], [-3.827, 0.894, -8.336], [-6.415, 4.47, -8.313], [-5.149, -0.006, -8.314], [-1.219, 0.892, -8.302], [-7.609, -0.008, -8.292], [-2.52, 3.607, -8.294], [-0.045, 3.584, -8.261], [-1.286, 4.52, -8.245], [-6.364, 0.926, -8.218], [-5.16, 3.77, -8.06], [-2.555, 6.32, -7.084], [-3.823, 1.799, -7.065], [-5.109, 6.312, -7.033], [-2.553, 2.694, -7.044], [-5.115, 2.711, -7.03], [-3.832, 5.439, -7.03], [-1.259, 1.784, -7.039], [-7.657, 6.314, -7.012], [-1.277, 5.44, -7.015], [-6.402, 5.421, -7.022], [-7.668, 2.704, -6.989], [-6.398, 1.824, -6.999], [-2.556, 0.004, -5.769], [-3.832, 0.904, -5.766], [-2.551, 3.609, -5.754], [-3.828, 4.52, -5.755], [-5.108, 0.003, -5.751], [-1.282, 4.52, -5.742], [-1.28, 0.895, -5.746], [-6.385, 0.905, -5.734], [-7.67, 3.613, -5.733], [-7.665, -0.001, -5.74], [-6.385, 4.516, -5.736], [-5.108, 3.627, -5.715], [-2.558, 6.323, -4.481], [-2.555, 2.708, -4.476], [-5.108, 6.324, -4.472], [-3.828, 1.803, -4.477], [-5.107, 2.708, -4.47], [-3.83, 5.424, -4.47], [-1.279, 1.801, -4.471], [-0.002, 2.708, -4.463], [-1.28, 5.42, -4.469], [-6.39, 1.803, -4.464], [-7.664, 6.321, -4.466], [-6.388, 5.422, -4.464], [-1.278, 4.517, -3.194], [-1.278, 0.903, -3.194], [-6.387, 4.517, -3.194], [-6.387, 0.903, -3.194], [-3.832, 4.517, -3.194], [-3.832, 0.903, -3.194], [0.0, 0.0, -3.194], [0.0, 3.613, -3.194], [-5.11, 0.0, -3.194], [-5.11, 3.613, -3.194], [-2.555, 0.0, -3.194], [-2.555, 3.613, -3.194], [0.0, 6.323, -1.916], [0.0, 2.71, -1.916], [-5.11, 6.323, -1.916], [-5.11, 2.71, -1.916], [-2.555, 6.323, -1.916], [-2.555, 2.71, -1.916], [-6.387, 1.807, -1.916], [-6.387, 5.42, -1.916], [-3.832, 1.807, -1.916], [-3.832, 5.42, -1.916], [-1.278, 1.807, -1.916], [-1.278, 5.42, -1.916], [-6.387, 0.903, -0.639], [-6.387, 4.517, -0.639], [-3.832, 0.903, -0.639], [-3.832, 4.517, -0.639], [-1.278, 0.903, -0.639], [-1.278, 4.517, -0.639], [-5.11, 3.613, -0.639], [-5.11, 7.227, -0.639], [-2.555, 3.613, -0.639], [-2.555, 7.227, -0.639], [0.0, 3.613, -0.639], [0.0, 7.227, -0.639], [-5.11, 2.71, 0.639], [-5.11, 6.323, 0.639], [-2.555, 2.71, 0.639], [-2.555, 6.323, 0.639], [-7.665, 2.71, 0.639], [-7.665, 6.323, 0.639], [-3.832, 5.42, 0.639], [-3.832, 1.807, 0.639], [-1.278, 5.42, 0.639], [-1.278, 1.807, 0.639], [-6.387, 5.42, 0.639], [-6.387, 1.807, 0.639], [-3.832, 4.517, 1.916], [-3.832, 0.903, 1.916], [-1.278, 4.517, 1.916], [-1.278, 0.903, 1.916], [-6.387, 4.517, 1.916], [-6.387, 0.903, 1.916], [-2.555, 0.0, 1.916], [-2.555, 3.613, 1.916], [0.0, 0.0, 1.916], [0.0, 3.613, 1.916], [-5.11, 0.0, 1.916], [-5.11, 3.613, 1.916], [-2.555, 6.323, 3.194], [-2.555, 2.71, 3.194], [0.0, 6.323, 3.194], [0.0, 2.71, 3.194], [-5.11, 6.323, 3.194], [-5.11, 2.71, 3.194], [-1.278, 1.807, 3.194], [-1.278, 5.42, 3.194], [-6.387, 1.807, 3.194], [-6.387, 5.42, 3.194], [-3.832, 1.807, 3.194], [-3.832, 5.42, 3.194], [-5.115, 3.618, 4.468], [-3.835, 4.518, 4.47], [-6.388, 4.524, 4.472], [-7.66, 3.617, 4.469], [-3.836, 0.907, 4.472], [-2.556, 0.004, 4.465], [-1.275, 4.519, 4.471], [-2.554, 3.617, 4.46], [-1.274, 0.904, 4.471], [-5.11, 0.0, 4.477], [-6.386, 0.904, 4.481], [0.002, 0.001, 4.476], [-2.555, 6.335, 5.729], [-5.114, 2.717, 5.743], [-3.829, 5.431, 5.741], [-7.661, 2.715, 5.745], [-1.28, 5.431, 5.742], [-2.554, 2.71, 5.724], [-3.842, 1.813, 5.741], [-6.387, 5.43, 5.756], [-1.268, 1.812, 5.738], [-7.666, 6.326, 5.754], [-5.108, 6.326, 5.756], [-6.387, 1.812, 5.752], [-2.555, 3.617, 6.988], [-6.387, 4.535, 7.024], [-2.554, 0.036, 7.027], [-5.111, 3.655, 7.036], [-7.663, 3.655, 7.036], [-3.827, 4.504, 7.025], [-1.282, 4.503, 7.025], [-1.265, 0.886, 7.03], [-3.844, 0.885, 7.031], [-7.664, -0.015, 7.064], [-5.112, -0.014, 7.065], [-6.388, 0.868, 7.069], [-2.555, 6.302, 8.157], [-3.779, 5.487, 8.208], [0.001, 2.673, 8.207], [-5.111, 2.673, 8.208], [-1.331, 5.488, 8.208], [-1.238, 1.879, 8.188], [-3.872, 1.879, 8.188], [-6.388, 1.915, 8.185], [-2.555, 2.652, 8.187], [-6.387, 5.412, 8.341], [-0.024, 6.297, 8.333], [-5.085, 6.298, 8.334], [-2.554, 3.259, 9.86], [-6.386, 4.215, 10.052], [-2.554, 5.619, 10.103], [-4.658, 6.993, 10.081], [-0.452, 6.994, 10.08], [-0.268, 2.218, 10.283], [-4.839, 2.218, 10.285], [-4.772, 4.993, 11.553], [-0.338, 4.993, 11.55], [-6.388, 0.339, 11.716], [-2.557, 0.821, 11.631], [-2.555, 3.547, 12.116], [-6.388, 3.002, 12.486], [-2.558, 5.833, 12.577], [-6.386, 5.488, 13.197], [-4.383, 1.935, 12.805], [-0.727, 1.929, 12.799], [-4.437, 6.873, 13.545], [-0.673, 6.865, 13.538], [-4.356, 4.18, 14.175], [-0.756, 4.174, 14.173], [-6.39, 1.135, 14.442], [-2.552, 1.529, 14.328], [-6.387, 5.743, 15.543], [-2.555, 6.032, 15.096], [-6.388, 3.352, 15.159], [-2.555, 3.655, 15.705], [-4.511, 7.207, 15.952], [-0.596, 7.221, 15.934], [-4.443, 2.354, 16.251], [-0.671, 2.363, 16.263], [-4.225, 5.034, 17.077], [-0.892, 5.055, 17.084], [-6.391, 0.77, 17.289], [-2.547, 0.517, 17.222], [-6.392, 3.525, 17.637], [-2.548, 3.18, 18.169], [-6.401, 5.772, 18.208], [-2.556, 5.572, 18.787], [-4.548, 2.091, 18.623], [-0.556, 2.089, 18.653], [-4.482, 6.936, 19.094], [-0.64, 6.952, 19.138], [-4.647, 4.297, 19.792], [-0.494, 4.297, 19.821], [-6.364, 1.552, 20.027], [-2.573, 1.252, 20.1], [-6.389, 6.16, 20.664], [-2.57, 5.858, 21.206], [-6.401, 3.631, 21.367], [-2.567, 3.481, 20.799]]}}, {"contact_face": "(010)", "contact_strains_percent": [-2.3, -2.9], "area_angstrom2": 36.9, "formula": "B64N64Ru32Si16", "electron_barrier_eV": 3.17, "hole_barrier_eV": 2.62, "interface_energy_J_per_m2": 4.04, "k_mesh": [6, 4, 1], "largest_force_eV_per_angstrom": 0.127, "relaxation_settled": true, "thickest_mixed_layer_angstrom": 0.0, "contact_atoms": 48, "contact_atoms_over_3.6_angstrom_from_the_semiconductors": 36, "structure_from_the_learned_potential": {"lattice_angstrom": [[5.11, 0.0, 0.0], [0.0, 7.227, 0.0], [-0.345, -1.812, 37.495]], "species": ["Ru", "Ru", "Si", "Ru", "Ru", "Si", "Si", "Ru", "Ru", "Ru", "Ru", "Si", "N", "N", "B", "N", "B", "B", "N", "B", "N", "B", "B", "N", "N", "B", "B", "N", "N", "N", "N", "N", "B", "B", "B", "B", "N", "B", "B", "N", "B", "N", "B", "N", "B", "B", "B", "B", "N", "N", "N", "N", "N", "N", "N", "N", "B", "B", "B", "B", "N", "N", "N", "N", "B", "B", "B", "B", "N", "N", "N", "N", "B", "B", "B", "B", "N", "N", "N", "N", "B", "B", "B", "B", "N", "N", "N", "N", "B", "B", "B", "B", "N", "N", "N", "N", "B", "B", "B", "B", "N", "N", "N", "B", "B", "N", "B", "B", "N", "N", "B", "N", "B", "B", "N", "B", "B", "B", "B", "N", "N", "B", "N", "N", "N", "B", "B", "N", "N", "B", "B", "N", "B", "N", "B", "B", "B", "N", "N", "N", "Si", "Ru", "Ru", "Ru", "Ru", "Si", "Si", "Ru", "Ru", "Si", "Ru", "Ru", "Ru", "Si", "Ru", "Ru", "Ru", "Si", "Si", "Si", "Ru", "Ru", "Ru", "Ru", "Ru", "Si", "Ru", "Ru", "Ru", "Si", "Si", "Si", "Ru", "Ru", "Ru", "Ru"], "cartesian_positions_angstrom": [[1.661, 3.202, -13.63], [3.437, 1.118, -13.661], [1.803, 5.648, -13.572], [4.164, 5.71, -13.485], [0.851, 0.575, -13.587], [4.379, 3.294, -13.52], [2.309, 2.003, -11.706], [0.766, 4.678, -11.594], [2.516, 6.862, -11.563], [5.002, 1.996, -11.396], [3.305, 4.145, -11.377], [4.933, 6.854, -11.356], [5.072, 6.268, -9.55], [2.598, 2.722, -9.545], [1.264, 5.453, -9.522], [2.536, 6.267, -9.533], [3.789, 5.406, -9.522], [1.282, 1.924, -9.454], [0.023, 2.673, -9.455], [3.872, 1.903, -9.437], [1.287, 0.878, -8.332], [2.554, -0.012, -8.32], [5.101, -0.005, -8.303], [3.826, 0.874, -8.316], [1.275, 4.507, -8.294], [2.559, 3.623, -8.276], [0.004, 3.64, -8.282], [3.832, 4.502, -8.273], [2.555, 6.321, -7.022], [2.557, 2.696, -7.016], [0.002, 2.703, -7.018], [0.005, 6.326, -7.014], [1.28, 1.802, -7.008], [3.836, 1.799, -7.004], [1.281, 5.425, -7.005], [3.835, 5.427, -7.001], [3.827, 0.901, -5.741], [2.557, -0.009, -5.742], [2.557, 3.61, -5.738], [1.278, 4.513, -5.74], [0.004, 3.607, -5.737], [1.28, 0.896, -5.746], [-0.002, 0.004, -5.735], [3.837, 4.512, -5.741], [1.275, 5.418, -4.463], [3.834, 1.806, -4.462], [1.277, 1.803, -4.465], [3.828, 5.414, -4.465], [2.553, 2.702, -4.47], [-0.006, 6.314, -4.471], [2.551, 6.315, -4.467], [0.001, 2.704, -4.467], [3.832, 4.517, -3.194], [3.832, 0.903, -3.194], [1.278, 4.517, -3.194], [1.278, 0.903, -3.194], [0.0, 0.0, -3.194], [0.0, 3.613, -3.194], [2.555, 0.0, -3.194], [2.555, 3.613, -3.194], [0.0, 6.323, -1.916], [0.0, 2.71, -1.916], [2.555, 6.323, -1.916], [2.555, 2.71, -1.916], [1.278, 1.807, -1.916], [1.278, 5.42, -1.916], [3.832, 1.807, -1.916], [3.832, 5.42, -1.916], [1.278, 0.903, -0.639], [1.278, 4.517, -0.639], [3.832, 0.903, -0.639], [3.832, 4.517, -0.639], [2.555, 3.613, -0.639], [2.555, 7.227, -0.639], [5.11, 3.613, -0.639], [5.11, 7.227, -0.639], [2.555, 2.71, 0.639], [2.555, 6.323, 0.639], [0.0, 2.71, 0.639], [0.0, 6.323, 0.639], [3.832, 5.42, 0.639], [3.832, 1.807, 0.639], [1.278, 5.42, 0.639], [1.278, 1.807, 0.639], [3.832, 4.517, 1.916], [3.832, 0.903, 1.916], [1.278, 4.517, 1.916], [1.278, 0.903, 1.916], [0.0, 0.0, 1.916], [0.0, 3.613, 1.916], [2.555, 0.0, 1.916], [2.555, 3.613, 1.916], [0.0, 6.323, 3.194], [0.0, 2.71, 3.194], [2.555, 6.323, 3.194], [2.555, 2.71, 3.194], [1.278, 1.807, 3.194], [1.278, 5.42, 3.194], [3.832, 1.807, 3.194], [3.832, 5.42, 3.194], [3.824, 4.508, 4.46], [1.272, 0.897, 4.472], [3.827, 0.898, 4.467], [2.552, -0.0, 4.467], [-0.006, -0.001, 4.466], [1.27, 4.51, 4.469], [-0.007, 3.612, 4.463], [2.549, 3.611, 4.462], [2.549, 6.316, 5.741], [-0.011, 2.706, 5.739], [3.824, 5.407, 5.732], [5.099, 6.313, 5.735], [3.825, 1.802, 5.74], [1.268, 1.808, 5.742], [2.548, 2.703, 5.738], [1.272, 5.416, 5.737], [2.552, 0.006, 7.004], [5.11, 3.6, 7.006], [0.0, 0.003, 6.996], [3.827, 4.5, 7.01], [1.278, 4.5, 7.011], [2.55, 3.598, 7.006], [1.275, 0.898, 7.012], [3.83, 0.903, 7.022], [-0.001, 6.305, 8.265], [3.833, 5.442, 8.276], [1.27, 5.428, 8.271], [2.557, 6.302, 8.285], [0.003, 2.666, 8.31], [3.833, 1.798, 8.314], [1.279, 1.786, 8.317], [2.538, 2.68, 8.329], [5.06, 3.703, 9.428], [3.802, 4.479, 9.451], [2.546, 3.724, 9.453], [0.033, -0.016, 9.513], [2.565, 0.027, 9.512], [1.291, 0.838, 9.53], [3.86, 0.844, 9.553], [1.227, 4.522, 9.538], [4.001, 1.423, 11.351], [0.515, 5.95, 11.372], [3.933, 3.794, 11.391], [1.309, 1.439, 11.561], [3.055, 6.482, 11.592], [1.512, 3.81, 11.699], [4.555, 5.096, 13.515], [2.973, 2.377, 13.589], [4.77, 0.288, 13.486], [2.02, 0.225, 13.574], [0.388, 2.921, 13.66], [2.165, 5.003, 13.627], [3.103, 6.583, 15.628], [4.048, 1.536, 15.625], [0.533, 5.991, 15.635], [1.307, 1.362, 15.658], [3.841, 3.966, 15.648], [1.465, 3.792, 15.682], [2.012, 0.193, 17.719], [4.567, 5.143, 17.707], [2.954, 2.384, 17.704], [4.73, 0.339, 17.712], [0.393, 2.947, 17.711], [2.176, 5.005, 17.714], [3.086, 6.56, 19.781], [4.026, 1.529, 19.784], [0.524, 5.999, 19.789], [1.306, 1.391, 19.78], [3.86, 3.952, 19.782], [1.468, 3.807, 19.772], [2.016, 0.175, 21.809], [4.543, 5.148, 21.868], [2.945, 2.375, 21.857], [4.748, 0.352, 21.846], [0.376, 2.968, 21.864], [2.173, 4.972, 21.837]]}, "structure_relaxed_in_r2scan": {"lattice_angstrom": [[5.11, 0.0, 0.0], [0.0, 7.227, 0.0], [-0.275, -1.818, 37.567]], "species": ["Ru", "Ru", "Si", "Ru", "Ru", "Si", "Si", "Ru", "Ru", "Ru", "Ru", "Si", "N", "N", "B", "N", "B", "B", "N", "B", "N", "B", "B", "N", "N", "B", "B", "N", "N", "N", "N", "N", "B", "B", "B", "B", "N", "B", "B", "N", "B", "N", "B", "N", "B", "B", "B", "B", "N", "N", "N", "N", "N", "N", "N", "N", "B", "B", "B", "B", "N", "N", "N", "N", "B", "B", "B", "B", "N", "N", "N", "N", "B", "B", "B", "B", "N", "N", "N", "N", "B", "B", "B", "B", "N", "N", "N", "N", "B", "B", "B", "B", "N", "N", "N", "N", "B", "B", "B", "B", "N", "N", "N", "B", "B", "N", "B", "B", "N", "N", "B", "N", "B", "B", "N", "B", "B", "B", "B", "N", "N", "B", "N", "N", "N", "B", "B", "N", "N", "B", "B", "N", "B", "N", "B", "B", "B", "N", "N", "N", "Si", "Ru", "Ru", "Ru", "Ru", "Si", "Si", "Ru", "Ru", "Si", "Ru", "Ru", "Ru", "Si", "Ru", "Ru", "Ru", "Si", "Si", "Si", "Ru", "Ru", "Ru", "Ru", "Ru", "Si", "Ru", "Ru", "Ru", "Si", "Si", "Si", "Ru", "Ru", "Ru", "Ru"], "cartesian_positions_angstrom": [[1.682, 3.276, -13.746], [3.391, 1.132, -13.731], [1.718, 5.717, -13.57], [4.118, 5.712, -13.515], [0.787, 0.643, -13.658], [4.365, 3.308, -13.558], [2.223, 2.034, -11.823], [0.72, 4.587, -11.642], [2.423, 6.945, -11.56], [4.912, 1.911, -11.444], [3.25, 4.114, -11.372], [4.893, 6.773, -11.364], [5.067, 6.26, -9.556], [2.596, 2.735, -9.54], [1.273, 5.454, -9.55], [2.534, 6.272, -9.541], [3.781, 5.414, -9.513], [1.291, 1.934, -9.463], [0.024, 2.681, -9.486], [3.866, 1.91, -9.464], [1.286, 0.89, -8.341], [2.555, -0.0, -8.333], [5.1, -0.002, -8.328], [3.83, 0.885, -8.327], [1.275, 4.512, -8.304], [2.555, 3.629, -8.287], [0.001, 3.648, -8.3], [3.827, 4.504, -8.276], [2.555, 6.325, -7.026], [2.552, 2.705, -7.014], [-0.001, 2.704, -7.021], [0.002, 6.328, -7.029], [1.277, 1.806, -7.019], [3.83, 1.804, -7.019], [1.278, 5.427, -7.024], [3.832, 5.425, -7.014], [3.834, 0.9, -5.748], [2.555, -0.003, -5.751], [2.554, 3.61, -5.74], [1.277, 4.515, -5.747], [-0.001, 3.611, -5.747], [1.276, 0.9, -5.751], [0.001, -0.003, -5.75], [3.831, 4.516, -5.741], [1.278, 5.42, -4.471], [3.833, 1.805, -4.47], [1.276, 1.805, -4.47], [3.832, 5.419, -4.468], [2.554, 2.707, -4.465], [-0.0, 6.322, -4.47], [2.555, 6.324, -4.469], [-0.0, 2.71, -4.47], [3.832, 4.517, -3.194], [3.832, 0.903, -3.194], [1.278, 4.517, -3.194], [1.278, 0.903, -3.194], [0.0, 0.0, -3.194], [0.0, 3.613, -3.194], [2.555, 0.0, -3.194], [2.555, 3.613, -3.194], [0.0, 6.323, -1.916], [0.0, 2.71, -1.916], [2.555, 6.323, -1.916], [2.555, 2.71, -1.916], [1.278, 1.807, -1.916], [1.278, 5.42, -1.916], [3.832, 1.807, -1.916], [3.832, 5.42, -1.916], [1.278, 0.903, -0.639], [1.278, 4.517, -0.639], [3.832, 0.903, -0.639], [3.832, 4.517, -0.639], [2.555, 3.613, -0.639], [2.555, 7.227, -0.639], [5.11, 3.613, -0.639], [5.11, 7.227, -0.639], [2.555, 2.71, 0.639], [2.555, 6.323, 0.639], [0.0, 2.71, 0.639], [0.0, 6.323, 0.639], [3.832, 5.42, 0.639], [3.832, 1.807, 0.639], [1.278, 5.42, 0.639], [1.278, 1.807, 0.639], [3.832, 4.517, 1.916], [3.832, 0.903, 1.916], [1.278, 4.517, 1.916], [1.278, 0.903, 1.916], [0.0, 0.0, 1.916], [0.0, 3.613, 1.916], [2.555, 0.0, 1.916], [2.555, 3.613, 1.916], [0.0, 6.323, 3.194], [0.0, 2.71, 3.194], [2.555, 6.323, 3.194], [2.555, 2.71, 3.194], [1.278, 1.807, 3.194], [1.278, 5.42, 3.194], [3.832, 1.807, 3.194], [3.832, 5.42, 3.194], [3.832, 4.515, 4.468], [1.278, 0.902, 4.468], [3.832, 0.903, 4.47], [2.555, -0.001, 4.472], [-0.0, -0.0, 4.468], [1.28, 4.516, 4.467], [0.001, 3.614, 4.469], [2.555, 3.611, 4.47], [2.555, 6.32, 5.748], [0.0, 2.709, 5.748], [3.834, 5.418, 5.743], [5.111, 6.324, 5.743], [3.833, 1.806, 5.749], [1.277, 1.803, 5.749], [2.555, 2.706, 5.751], [1.278, 5.417, 5.744], [2.552, 0.008, 7.023], [5.11, 3.613, 7.018], [-0.0, 0.01, 7.014], [3.833, 4.516, 7.021], [1.281, 4.511, 7.018], [2.557, 3.615, 7.018], [1.278, 0.91, 7.026], [3.829, 0.91, 7.028], [0.004, 6.313, 8.275], [3.831, 5.456, 8.302], [1.276, 5.438, 8.289], [2.557, 6.319, 8.302], [0.001, 2.694, 8.324], [3.841, 1.805, 8.329], [1.277, 1.808, 8.335], [2.546, 2.697, 8.339], [5.076, 3.716, 9.464], [3.808, 4.486, 9.487], [2.541, 3.739, 9.464], [0.051, -0.005, 9.513], [2.56, 0.032, 9.55], [1.298, 0.851, 9.54], [3.875, 0.839, 9.556], [1.236, 4.54, 9.539], [4.047, 1.348, 11.364], [0.578, 5.917, 11.374], [4.026, 3.713, 11.444], [1.406, 1.516, 11.56], [3.109, 6.389, 11.64], [1.602, 3.834, 11.82], [4.575, 5.106, 13.558], [3.041, 2.44, 13.658], [4.82, 0.285, 13.515], [2.11, 0.286, 13.569], [0.437, 2.93, 13.729], [2.148, 5.072, 13.743], [3.116, 6.594, 15.702], [4.08, 1.536, 15.651], [0.541, 6.04, 15.715], [1.357, 1.377, 15.687], [3.896, 4.007, 15.683], [1.495, 3.816, 15.751], [2.055, 0.233, 17.76], [4.614, 5.173, 17.756], [3.012, 2.436, 17.726], [4.754, 0.384, 17.761], [0.445, 2.962, 17.752], [2.201, 5.035, 17.761], [3.107, 6.575, 19.812], [4.048, 1.559, 19.81], [0.541, 6.049, 19.84], [1.352, 1.422, 19.803], [3.908, 3.997, 19.804], [1.498, 3.846, 19.804], [2.058, 0.201, 21.812], [4.582, 5.147, 21.916], [3.012, 2.425, 21.849], [4.767, 0.392, 21.883], [0.436, 2.979, 21.863], [2.196, 4.989, 21.877]]}}], "notes_on_the_results": {"notes": ["the search could add or remove atoms at the chemical potentials given, as if from a reservoir, and the interface energy includes what that gained; had the two crystals been their only source, with pure elements left over, the same cells would give 3.96 J/m², or less if those elements reacted in turn"]}, "run_times": ["structure search with the learned potential PET-MAD, 2 runs (176 to 234 atoms): 734 to 1,356 s each on 16 vCPUs (Intel Xeon).", "r²SCAN relaxation in our DFT code, 2 runs (176 to 234 atoms): 447 to 603 s each on 16 vCPUs (AMD EPYC).", "r²SCAN single point in our DFT code (234 atoms): 834 s on 16 vCPUs (AMD EPYC).", "r²SCAN single point in our DFT code (176 atoms): 146 s on 16 vCPUs (AMD EPYC)."]}